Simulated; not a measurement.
{"formula": "Pb4CdF10", "space_group": "R-3m", "property": "relaxed structure and formation energy", "method": {"name": "r²SCAN", "program": "dft", "known_error": "On oxides and halides in our tests, it missed measured formation enthalpies by 0.07 eV per atom and volumes by 1% on average. Its competing phases and elements may have used any of our builds. Put on one zero, their energies agreed within 0.13 meV per atom in nine of ten, but about one magnetic run in fifty ended in another state."}, "notes": ["A learned potential took the relaxation's first steps, and DFT finished it. No distortion of lower symmetry was looked for, except any that an order of spins or orbitals brings, so the crystal may be unstable against one.", "The values with spin–orbit coupling rest on a further run, with no atom moved. All the others leave it out. In our tests on four compounds of Pb, formation energies lay 0.12 eV per atom below measured enthalpies on average without the coupling, and 0.03 below with it.", "The hull is built from a list of measured and predicted phases of these elements, in the same method. Most of those were relaxed by a learned potential and then loosely by DFT, which in a few left the potential's cell as it was.", "Without spin–orbit coupling, which lowers free atoms of Tl, Pb, Bi and Po, the cohesive energy is too high.", "A label such as Pb1 counts that element's sites, in the structure's order.", "The formation energy is relative to fcc Pb, hcp Cd and F₂ molecules.", "Our list of phases has no other structure of this formula, so none was compared.", "Without spin–orbit coupling, the gap in r²SCAN of a halide of Tl or Pb is typically about 10% too narrow.", "With spin–orbit coupling a gap in r²SCAN is usually too narrow, so it needn't be nearer the real one than the gap without."], "structure": {"cell": {"a": 4.127, "c": 50.152}, "sites": [["Pb", "6c", 0, 0, 0.2012], ["Pb", "6c", 0, 0, 0.3958], ["Cd", "3a", 0, 0, 0], ["F", "6c", 0, 0, 0.0444], ["F", "6c", 0, 0, 0.1501], ["F", "6c", 0, 0, 0.2535], ["F", "6c", 0, 0, 0.3463], ["F", "6c", 0, 0, 0.448]], "relaxed_in": "r²SCAN", "before_relaxation": {"source": "a calculated one from the Alexandria database", "space_group": "R-3m", "cell": {"a": 4.184, "c": 50.778}, "sites": [["Pb", "6c", 0, 0, 0.2011], ["Pb", "6c", 0, 0, 0.396], ["Cd", "3a", 0, 0, 0], ["F", "6c", 0, 0, 0.0447], ["F", "6c", 0, 0, 0.15], ["F", "6c", 0, 0, 0.2532], ["F", "6c", 0, 0, 0.3467], ["F", "6c", 0, 0, 0.4485]]}}, "values": {"formation_energy_eV_per_atom": -2.531, "energy_above_hull_meV_per_atom": 13, "cohesive_energy_eV_per_atom": 3.94, "band_gap_eV": 4.17, "gap_is_direct": false, "least_direct_gap_eV": 4.38, "density_g_per_cm3": 7.62, "volume_Å3_per_atom": 16.44, "magnetic_order": "none", "formation_energy_with_spin_orbit_eV_per_atom": -2.427, "band_gap_with_spin_orbit_eV": 4.05, "least_direct_gap_with_spin_orbit_eV": 4.26, "dimensions_of_bonding": 3, "is_polar": false, "nearest_neighbours_Å": {"Cd–F": 2.23, "Pb–F": 2.48}, "neighbours": {"Pb1 and Pb2": "8 F at 2.48 to 2.62 Å [PbF₈ cube]", "Cd": "8 F (2 at 2.23 and 6 at 2.47 Å) [CdF₈ cube]", "F1": "1 Cd at 2.23 Å and 3 Pb at 2.55 Å", "F2, F3 and F5": "4 Pb at 2.54 to 2.62 Å", "F4": "3 Cd at 2.47 Å and 1 Pb at 2.48 Å"}, "shortest_distances_of_other_pairs_Å": {"Pb–Cd": 3.93}, "lowest_mixture_of_other_formulas": [{"formula": "PbF2", "space_group": "Fm-3m", "share_of_atoms": 0.8, "formation_energy_eV_per_atom": -2.557, "structure_is_from": "the Materials Project"}, {"formula": "CdF2", "space_group": "Fm-3m", "share_of_atoms": 0.2, "formation_energy_eV_per_atom": -2.495, "structure_is_from": "the Materials Project"}], "energy_above_that_mixture_meV_per_atom": 13}, "notes_on_the_results": {"notes": ["Through its 8 F, Pb1 shares edges with 12 Pb. Through its 8 F, Pb2 shares edges with 9 Pb and 3 Cd. Through its 8 F, Cd shares edges with 6 Pb and 6 Cd.", "The relaxed crystal is itself among the listed phases, one from Alexandria.", "No moments survive from a start with parallel spins.", "The band gap is indirect, from a point near k = (0.3, 0.3, 1.5) to the zone-boundary point k = (0, 0, 1.5). The least direct gap lies at Γ. Here k is in the reciprocal axes of the conventional cell."]}, "run_times": {"relaxation_and_ground_state": ["The learned potential PET-MAD, first guess at the structure, which DFT may not use (15 atoms): 18 s on 4 vCPUs (AMD EPYC).", "r²SCAN single point, 2 runs (15 atoms): 3 s (25 k-points) and 5 s (49 k-points, spin-polarised) on 4 vCPUs (AMD EPYC).", "r²SCAN relaxation (15 atoms, 49 k-points, 6 steps): 15 s on 4 vCPUs (Intel Xeon).", "r²SCAN relaxation (15 atoms, 196 k-points, 2 steps): 9 s on 16 vCPUs (Intel Xeon).", "r²SCAN single point with band energies, 2 runs (15 atoms, 49 k-points): 8 s (bands at 29 k-points) and 9 s (bands at 14 k-points) on 4 vCPUs.", "r²SCAN+SOC single point with band energies, 2 runs (15 atoms, 25 k-points): 12 s (bands at 11 k-points) and 16 s (with a search for the band edges over many further k-points) on 16 vCPUs (Intel Xeon).", "Together these used 14 vCPU-minutes."]}}